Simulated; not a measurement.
{"formula": "AgGa8Al2", "space_group": "P4/mmm", "property": "orbital make-up of the electronic states", "method": {"name": "r²SCAN, with Löwdin's projections of the states", "program": "our DFT code", "known_error": "In our tests on 61 crystals, our DFT code and VASP agreed within 0.05 eV on a centre and 1 point on a share nine times in ten, but another choice of orbitals often changes a share by 10 to 60% of itself, and typically moves a centre by 0.1 eV, or by 0.3 for an early metal's d and 0.7 for a metal's p."}, "notes": ["Our DFT code projects the states on free atoms' orbitals, made orthogonal by Löwdin's method, and our own script averages over energy, so counts and shares are approximate.", "A shell's centre is the mean energy of the middle 80% of its filled states, over all its element's atoms, and its marks are the means around their 10% and 90% points. Its count includes its share of the bonds, so a formally empty shell has one too.", "Energies are from the Fermi level, and states are counted down to −12 eV, or −17 for Ga 4s, Ga 4p and Al 3p. A shell may have gaps between its marks, so its centre is a mean and needn't be a level. Weight in a distant band can pull a mark far out, and the centre too.", "Densities of states are of both spins, and are converged to about 5%, except beside narrow peaks and in dips. Those at the Fermi level are averaged over about 0.1 eV, so beside a steep edge they take in its tail.", "The rest of the states lies in shells that aren't named, such as most elements' outer s, or in no orbital, as between the atoms. Most metals' empty p shells aren't projected on, so their neighbours' counts and shares take in part of that weight."], "caution": "The crystal's structure or ground state is in some doubt; see the notes after the results.", "values": {"filled_shells": {"Ag 4d": {"electrons_per_atom": 9.7, "centre_eV": -5.42, "lower_mark_eV": -6.3, "upper_mark_eV": -4.2}, "Ga 4s": {"electrons_per_atom": 1.2, "centre_eV": -5.6, "lower_mark_eV": -10.2, "upper_mark_eV": -1.1}, "Ga 4p": {"electrons_per_atom": 1.9, "centre_eV": -4.33, "lower_mark_eV": -9.3, "upper_mark_eV": -0.8}, "Al 3p": {"electrons_per_atom": 1.8, "centre_eV": -4.99, "lower_mark_eV": -10.0, "upper_mark_eV": -0.8}}, "states_at_the_fermi_level_per_eV_per_atom": 0.35, "mean_states_per_eV_per_atom_in_ranges_from_the_fermi_level": {"−1.5 to 0 eV": 0.34, "−0.3 to 0 eV": 0.35, "0 to 0.3 eV": 0.34, "0 to 1.5 eV": 0.37}, "shares_at_the_fermi_level_percent": {"Ga 4p": 52, "Ga 4s": 23, "Al 3p": 11, "Ag 4d": 2, "the rest": 12}, "states_at_the_fermi_level_per_eV_per_atom_of_its_element": {"Ag 4d": 0.068, "Ga 4s": 0.11, "Ga 4p": 0.25, "Al 3p": 0.22}}, "structure": {"cell": {"a": 3.996, "c": 12.241}, "sites": [["Ag", "1a", 0, 0, 0], ["Ga", "2e", 0, 0.5, 0.5], ["Ga", "2h", 0.5, 0.5, 0.3184], ["Ga", "4i", 0, 0.5, 0.1544], ["Al", "2g", 0, 0, 0.3315]], "relaxed_in": "r²SCAN", "starting_structure": "a calculated one from the Alexandria database"}, "ground_state": {"method": "r²SCAN", "program": "our DFT code", "energy_above_hull_meV_per_atom": 129, "magnetic_order": "none"}, "notes_on_the_results": {"notes": ["Within 1.5 eV of the Fermi level the density of states, per eV and atom and averaged over about 0.1 eV, is highest (0.41) at +0.55 eV. Within 1.5 eV of the Fermi level it is lowest (0.31) at −1.40 eV.", "The remaining notes are on the crystal's structure and ground state.", "The crystal's relaxation moved far from the starting structure."]}, "run_times": {"this_property": ["Our DFT code, r²SCAN single point with density of states (11 atoms, 243 k-points, 1,734-point k-mesh for the density of states): 14 s on 16 vCPUs (AMD EPYC)."]}}